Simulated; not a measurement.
{"formula": "Al2SiO5", "space_group": "Pnma", "property": "Seebeck coefficient against doping and temperature", "of": {"carriers": "holes"}, "method": {"name": "Boltzmann equation at a constant relaxation time, on HSE06's bands with spin–orbit coupling, as our own script fitted them to its levels and r²SCAN's", "program": "The DFT code and BoltzTraP2 26.3.1"}, "notes": ["BoltzTraP2 interpolated the bands from 178 k-points that symmetry leaves distinct, and misses further points near the edges by about 2 meV.", "Each mass is that of one parabolic band with as many holes and the same conductivity or Seebeck coefficient.", "The values without an axis are for grains of all orientations side by side.", "While one sign of carrier conducts, the coefficient depends on how the relaxation time changes with energy, and not on its length. The second set of values has scattering in proportion to the density of states, which in doped crystals missed measurements by more, nearly always falling short, and sometimes had the wrong sign.", "Doping only moves the Fermi level in the static crystal's bands, which is crude at 10²¹ per cm³. Phonon drag and polarons are left out, and whether the crystal can be so doped or so heated isn't calculated.", "The remaining notes are on the crystal's structure and ground state.", "The gap in r²SCAN is typically 20 to 30% too narrow, by our tests."], "caution": "Some of these results are doubtful; see the notes after them.", "structure": {"cell": {"a": 7.68, "b": 5.767, "c": 7.499}, "sites": [["Al", "4a", 0, 0, 0], ["Al", "4c", 0.1549, 0.25, 0.3575], ["Si", "4c", 0.3403, 0.25, 0.8464], ["O", "4c", 0.0017, 0.25, 0.5231], ["O", "4c", 0.0665, 0.25, 0.1431], ["O", "4c", 0.4091, 0.25, 0.6399], ["O", "8d", 0.2227, 0.0143, 0.8742]], "relaxed_in": "r²SCAN", "starting_structure": "a measured one from the Crystallography Open Database"}, "values": {"net_doping_per_cm3": [1e+18, 1e+19, 1e+20, 1e+21], "seebeck_coefficient_microvolt_per_K": {"300 K": [722, 524, 327, 142], "600 K": [803, 605, 407, 213], "900 K": [844, 646, 448, 251]}, "seebeck_coefficient_with_scattering_by_density_of_states_microvolt_per_K": {"300 K": [668, 470, 274, 94], "600 K": [755, 557, 359, 167], "900 K": [807, 609, 411, 216]}, "seebeck_coefficient_by_axis_microvolt_per_K": {"a": {"300 K": [726, 527, 330, 141], "600 K": [788, 589, 391, 193], "900 K": [820, 621, 423, 224]}, "b": {"300 K": [731, 533, 337, 163], "600 K": [844, 646, 448, 258], "900 K": [881, 683, 485, 288]}, "c": {"300 K": [714, 516, 318, 129], "600 K": [781, 583, 385, 188], "900 K": [821, 623, 425, 228]}}, "conductivity_over_relaxation_time_1e18_per_ohm_m_s": {"300 K": [0.0085, 0.085, 0.84, 7.2], "600 K": [0.0056, 0.056, 0.56, 5.1], "900 K": [0.0042, 0.042, 0.41, 3.9]}, "conductivity_over_relaxation_time_by_axis_1e18_per_ohm_m_s": {"a": {"300 K": [0.0077, 0.077, 0.76, 6.7], "600 K": [0.0049, 0.049, 0.48, 4.3], "900 K": [0.0033, 0.033, 0.32, 3.0]}, "b": {"300 K": [0.0066, 0.066, 0.65, 5.7], "600 K": [0.0054, 0.054, 0.54, 5.2], "900 K": [0.0048, 0.048, 0.48, 4.7]}, "c": {"300 K": [0.011, 0.11, 1.1, 9.2], "600 K": [0.0066, 0.066, 0.65, 5.7], "900 K": [0.0044, 0.044, 0.43, 4.0]}}, "fermi_level_below_the_valence_band_top_eV": {"300 K": [-0.16, -0.1, -0.04, 0.03], "600 K": [-0.38, -0.26, -0.14, -0.01], "900 K": [-0.62, -0.44, -0.26, -0.08]}, "conductivity_mass_in_electron_masses": {"300 K": [3.3, 3.3, 3.4, 3.9], "600 K": [5.0, 5.0, 5.1, 5.5], "900 K": [6.8, 6.8, 6.8, 7.2]}, "seebeck_mass_in_electron_masses": {"300 K": [5.9, 5.9, 5.9, 5.6], "600 K": [5.5, 5.5, 5.5, 5.4], "900 K": [5.0, 5.0, 5.0, 4.9]}, "highest_power_factor_over_relaxation_time_1e10_W_per_m_K2_s": {"300 K": 15, "600 K": 23, "900 K": 24}, "doping_at_that_power_factor_per_cm3": {"300 K": 7e+20, "600 K": 1e+21, "900 K": 1e+21}, "seebeck_coefficient_at_that_power_factor_microvolt_per_K": {"300 K": 173, "600 K": 213, "900 K": 251}, "gap_of_these_bands_eV": 7.07}, "ground_state": {"method": "r²SCAN", "program": "dft", "energy_above_hull_meV_per_atom": 0, "magnetic_order": "none"}, "notes_on_the_results": {"notes": ["The bands are r²SCAN's, corrected by a fit to HSE06's own levels at 38 k-points. Near the edges the fit misses a point that is left out of it by about 2 meV, on average.", "The bands have a gap of 7.07 eV, against a gap of 5.96 eV in r²SCAN with spin–orbit coupling.", "Within 0.3 eV of their top, the valence bands have maxima at a point near k = (0, 0.22, 0.31) (4 valleys), at the zone-boundary point k = (0, 0.5, 0.5) (one valley, 0.15 eV lower) and at the zone-boundary point k = (0, 0, 0.5) (one valley, shared by 2 bands, 0.17 eV lower). Here k is in the reciprocal axes of the conventional cell. Valleys with a barrier of under 15 meV between them count as one.", "The highest power factor is sought among the dopings of 10¹⁷ to 10²¹ per cm³ that give the coefficient the carriers' own sign, and leave the Fermi level within 0.5 eV of the gap. At 600 and 900 K it is still rising at one of those limits."], "on_the_method": {"known_error": "In our only tests with gaps over 1 eV in r²SCAN, on three oxides and TiCoSb, whose gaps reach 2.2 eV, it fell short of all 14 measured coefficients, typically by a third."}}, "run_times": {"this_property": ["r²SCAN+SOC single point with band energies, 6 runs (32 atoms, 36 k-points): from 12 s (bands at 8 k-points) to 55 s (bands at 67 k-points) on 16 vCPUs, summing to 3.5 min.", "Gaussian-process model of a hybrid's correction to the bands, 3 runs: 2 s each on 4 vCPUs (Intel Xeon), summing to 6 s.", "HSE06+SOC single point with band energies, 5 runs (32 atoms, 3×3×3 k-mesh, bands at 6 k-points, light settings): 96 s to 3.0 min each on 32 vCPUs, summing to 9.7 min.", "BoltzTraP2, band interpolation and Boltzmann transport (32 atoms, 13 bands, 178 irreducible k-points): 6 s on 4 vCPUs (Intel Xeon).", "BoltzTraP2, band interpolation and search for valleys (32 atoms, 13 bands, 178 irreducible k-points): 2 s on 4 vCPUs (Intel Xeon).", "Together these used 6.1 vCPU-hours."]}}